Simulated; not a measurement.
{"formula": "Ca2Hf3S8", "space_group": "C2/m", "property": "lattice thermal conductivity", "of": {"temperature_K": 600}, "method": {"name": "the phonons' Boltzmann equation with three-phonon, four-phonon and isotope scattering, and wave-like tunnelling between branches, on forces from r²SCAN", "program": "The DFT code, phono3py 4.13 and FourPhonon 1.3, with our own scripts for the force constants", "known_error": "In our test of r²SCAN near 300 K on 7 crystals with such strongly damped phonons, it was typically a factor of 1.4 from the measured value, and mostly too low."}, "notes": ["The crystal is taken as perfectly ordered, and any mixing of its elements on one kind of site, as in a solid solution, would usually lower the conductivity, and greatly if their masses differ widely.", "The conductivity is a mean over directions, for the perfect lattice as it is at 0 K, whether or not that survives to this temperature.", "The force constants were fitted to the forces in 108 randomly displaced supercells, with Born charges found by perturbation theory with r²SCAN.", "The strongest bonds set the cubic forces' share, which says little of a loosely held atom.", "The carriers' medians are weighted by the heat that each mode carries, and that of the free path needn't be the product of the other two. These medians follow whichever modes still carry the heat, so more scattering can raise them.", "Branches are counted from the lowest at each wavevector.", "The phonons' mesh has 630 wavevectors, and a listed mode's share of the heat is that of all its equivalent wavevectors together. The modes nearest Γ also stand for the longer waves that the mesh misses, so their shares, and those of the lowest frequencies, depend on the mesh.", "Tunnelling between branches is in the conductivity, and is left out of the shares of the heat and of the medians.", "An element's sites are numbered in the order in which the structure lists them.", "Wavevectors q are in the reciprocal axes of the conventional cell.", "The values leave out spin–orbit coupling.", "The remaining notes are on the crystal's structure and ground state.", "The gap in r²SCAN is typically 20 to 30% too narrow, by our tests."], "caution": "Some of these results are doubtful; see the notes after them.", "values": {"conductivity_W_per_m_K": 1.8, "conductivity_by_axis_W_per_m_K": {"a": 1.5, "b": 1.8, "c": 2.1}, "principal_conductivities_W_per_m_K": [1.5, 1.8, 2.1], "isotopically_pure_conductivity_W_per_m_K": 1.8, "conductivity_in_100_nm_grains_W_per_m_K": 1.3, "conductivity_by_axis_within_one_100_nm_grain_W_per_m_K": {"a": 1.1, "b": 1.3, "c": 1.5}, "frequency_below_which_heat_is_carried_in_100_nm_grains_cm-1": {"50%": 42, "90%": 117}, "percent_of_heat_by_the_lowest_three_branches_in_100_nm_grains": 75, "lattice_thermal_diffusivity_mm2_per_s": 1.1, "isochoric_heat_capacity_MJ_per_m3_K": 1.68, "heat_carriers": {"median_free_path_nm": 31, "median_speed_km_per_s": 2.3, "median_lifetime_ps": 13, "percent_of_heat_capacity_that_carries_half_the_heat": 0.49}, "frequency_below_which_heat_is_carried_cm-1": {"50%": 35, "90%": 100}, "percent_of_heat_by_frequency_cm-1": {"0 to 20": 13, "20 to 40": 47, "40 to 60": 22, "60 to 80": 5, "80 to 100": 3, "100 to 120": 4, "120 to 140": 1, "140 to 160": 1, "over 160": 4}, "percent_of_heat_by_branch": {"1": 23, "2": 32, "3": 28, "4": 1, "5": 1, "6": 3, "7 to 39": 12}, "modes_that_carry_the_most_heat": [{"branch": 3, "at": "q = (0, 1/7, 0)", "equivalent_wavevectors": 2, "frequency_cm-1": 30, "speed_km_per_s": 4.5, "lifetime_ps": 31, "percent_of_heat": 3.6}, {"branch": 3, "at": "q = (1/5, 0, 0)", "equivalent_wavevectors": 2, "frequency_cm-1": 23, "speed_km_per_s": 4.5, "lifetime_ps": 44, "percent_of_heat": 3.5}, {"branch": 3, "at": "q = (0, 0, 1/9)", "equivalent_wavevectors": 2, "frequency_cm-1": 28, "speed_km_per_s": 4.6, "lifetime_ps": 29, "percent_of_heat": 3.0}, {"branch": 3, "at": "q = (1/5, 1/7, −1/9)", "equivalent_wavevectors": 4, "frequency_cm-1": 39, "speed_km_per_s": 4.1, "lifetime_ps": 20, "percent_of_heat": 2.8}, {"branch": 2, "at": "q = (1/5, 1/7, 0)", "equivalent_wavevectors": 4, "frequency_cm-1": 21, "speed_km_per_s": 2.6, "lifetime_ps": 45, "percent_of_heat": 2.7}, {"branch": 1, "at": "q = (1/5, 0, −1/9)", "equivalent_wavevectors": 2, "frequency_cm-1": 12, "speed_km_per_s": 2.3, "lifetime_ps": 97, "percent_of_heat": 2.4}, {"branch": 3, "at": "q = (1/5, 0, −1/9)", "equivalent_wavevectors": 2, "frequency_cm-1": 31, "speed_km_per_s": 4.5, "lifetime_ps": 24, "percent_of_heat": 2.4}, {"branch": 3, "at": "q = (1/5, 1/7, 0)", "equivalent_wavevectors": 4, "frequency_cm-1": 34, "speed_km_per_s": 4.2, "lifetime_ps": 14, "percent_of_heat": 2.2}], "heat_capacity_weighted_anharmonic_linewidth_percent_of_frequency": 4.9, "cubic_forces_at_classical_thermal_displacements_percent_of_harmonic": 26, "four_phonon_percent_of_heat_carrying_phonons_scattering": 12, "tunnelling_percent_of_conductivity": 13}, "structure": {"cell": {"a": 13.799, "b": 7.497, "c": 6.39, "beta": 108.93}, "sites": [["Ca", "4i", 0.2614, 0, 0.8394], ["Hf", "2a", 0, 0, 0], ["Hf", "4h", 0, 0.2636, 0.5], ["S", "4i", 0.1072, 0, 0.4069], ["S", "4i", 0.3875, 0, 0.5629], ["S", "8j", 0.1108, 0.2336, 0.9029]], "relaxed_in": "r²SCAN", "starting_structure": "a calculated one from the Alexandria database"}, "ground_state": {"method": "r²SCAN", "program": "dft", "energy_above_hull_meV_per_atom": 21, "magnetic_order": "none"}, "notes_on_the_results": {"notes": ["The direction of the lowest principal value lies 3° from the normal to b and c.", "The conductivity would be 12% higher without four-phonon scattering, and unchanged in the relaxation-time approximation.", "Our own correction for the longest sound waves, which phono3py's mesh samples poorly, gives 14% of the conductivity.", "The grains' walls are taken to scatter every phonon. The conductivity in grains includes 0.23 W/(m K) of tunnelling, which was calculated again with the walls' scattering added to the modes' widths. The values by axis within one grain include tunnelling.", "Tunnelling isn't calculated again for the mean values without four-phonon scattering and with one isotope of each element, but is held at 0.23 W/(m K).", "By the fitted force constants, the lowest optical mode at Γ is 63 cm⁻¹, moving the atoms mostly along a, with 91% of its kinetic energy on Hf (91% on Hf2); and the lowest mode of the waves that double the cell, at the zone-boundary point q = (1, 0, 0), is 35 cm⁻¹, moving the atoms mostly along b, with 77% of its kinetic energy on Hf (60% on Hf2 and 17% on Hf1) and 23% on S. Under 40 cm⁻¹ the fit can be off by tens of cm⁻¹, and can hide a weak instability. A mode can be low because its atoms are heavy, so these shares needn't show which atom is held most loosely.", "At 600 K its phonons are strongly damped. Heat then also shifts their frequencies, which is left out, and can change the value by a third or more.", "A separate calculation of its harmonic spectrum, by frozen waves, found no imaginary mode at its own wavevectors."]}, "run_times": {"this_property": ["Drawing of randomly displaced supercells: 2 s on 4 vCPUs (AMD EPYC).", "r²SCAN single point, 106 runs: from 8 s (52 atoms, 4 k-points) to 29 s (65 atoms, 12 k-points) on 16 vCPUs (AMD EPYC), summing to 26 min.", "r²SCAN single point, 6 runs (39 atoms, 6 k-points): 26 to 27 s each on 4 vCPUs (AMD EPYC), summing to 2.6 min.", "r²SCAN DFPT permittivity and Born charges with their ground state (13 atoms, 48 k-points, further k-points of its own for the field's response): 42 s on 16 vCPUs (AMD EPYC).", "phono3py and FourPhonon, phonon Boltzmann transport with three-phonon scattering and randomly sampled four-phonon processes, after a fit of force constants to given forces (13 atoms, 630 three-phonon q-points): 7.7 min on 16 vCPUs (AMD EPYC).", "Together these used 9.4 vCPU-hours."]}}